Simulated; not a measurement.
{"formula": "SrRhAsO6", "space_group": "P312", "property": "magnetocrystalline anisotropy and orbital moments", "method": {"name": "r²SCAN with spin–orbit coupling, in the projected form, by second variation, and then self-consistently", "program": "dft", "known_error": "Our tests hardly cover such a crystal, and so don't give its error. r²SCAN has no unique form for spins that can tilt. On 60 random magnets with small cells, in the DFT code but with older PAW data and coarser k-meshes, the spin–orbit part in its multicollinear form, which we trust less, differed from the projected form's by a median of 21%, and had the other sign for 6."}, "notes": ["With 4d and 5d ions we have set three insulators against measurements, whose sizes are uncertain by a factor of two or three. For SrRu₂O₆ and NaOsO₃ r²SCAN gave the measured easy axis, but a smaller size, by up to about five times, or fifteen with canting left out. For (NH₄)₂ReF₆, with rubidium standing in for its ammonium, it gave about twice the size that a powder's susceptibility suggests, and the other sign.", "The anisotropy is for 0 K, and includes the dipolar energy. We haven't tested the orbital moments against measurements.", "The remaining notes are on the crystal's structure and ground state.", "r²SCAN can choose the wrong magnetic order, or give one to a crystal that really has none."], "caution": "The crystal's structure or ground state is in some doubt; see the notes after the results.", "structure": {"cell": {"a": 5.034, "c": 5.398}, "sites": [["Sr", "1a", 0, 0, 0], ["Rh", "1d", "1/3", "2/3", 0.5], ["As", "1f", "2/3", "1/3", 0.5], ["O", "6l", 0.3897, 0.0164, 0.3043]], "relaxed_in": "r²SCAN", "starting_structure": "a calculated one from the Alexandria database"}, "values": {"anisotropy_constant_MJ_per_m3": -6.29, "anisotropy_energy_meV_per_magnetic_atom": -4.7, "easy_plane_at_right_angles_to": "c", "direction_is_clear_of_the_known_error": null, "orbital_moments_μB": {"spins along c": {"Rh": 0.019, "O": 0.006}, "spins along [1 −1 0]": {"Rh": 0.074, "O": 0.006}}}, "ground_state": {"method": "r²SCAN", "program": "dft", "energy_above_hull_meV_per_atom": 89, "magnetic_order": "antiferromagnetic"}, "notes_on_the_results": {"notes": ["In the calculated order, spins are parallel out to 5.03 Å, and opposed in all of the Rh–Rh pairs at 5.40 Å and in all at 7.38 Å. The real crystal's pattern can be another.", "These values may be far off, even in sign, since it is an insulator whose Rh has 3 of one spin's d orbitals, and 1 of the other's, over 80% full. If its 4d or 5d ion has four d electrons, as its orbitals' occupations suggest, spin–orbit coupling may really cancel the moment.", "Spin–orbit coupling is added to the collinear state by second variation, and then self-consistently. In r²SCAN the spin moments within atomic spheres are Rh ±0.89, O ±0.13 μB. Without spin–orbit coupling, and on a rough k-mesh, the gap is about 0.3 eV. With the coupling, the narrowest in the self-consistent runs is 0.19 eV.", "The spins come out lying in the plane at right angles to c. Along c they cost 4.65 meV per magnetic atom more, so K = −6.29 MJ/m³, to within about 0.06 from the k-points and their smearing.", "In meV per magnetic atom, the energy along [1 −1 0] less that along c is made of −4.66 from spin–orbit coupling in second variation, +0.02 from making it self-consistent and −0.01 from the dipolar fields between the atoms (without a sample's shape). Half the change in each element's spin–orbit energy is Sr +0.04, Rh −5.09, As +0.00, O +0.03. That splits what two elements cause together equally between them, and would add up to the first part if second order were exact.", "Orbital moments are means over a site's atoms, projected on orthogonalised (Löwdin) atomic orbitals, in second variation, and positive where parallel to the atom's spin.", "The dipolar part is summed over the spin density of the run without spin–orbit coupling. It leaves out each atom's field on itself, taking an atom to be all the points that lie nearest to it. With touching spheres as the atoms, it would be −0.02 meV per magnetic atom, in place of −0.01.", "In its projected form, r²SCAN sees the spin density only along the direction that is being tested, so a tilt of the spins away from that direction has no exchange field.", "The finest k-mesh has 600 points, with a smearing of 0.05 eV. The directions are compared by their free energies at that smearing. The PAW data and the cutoff, of 594 eV, are the defaults of the DFT code.", "The remaining notes are on the crystal's structure and ground state.", "Without a U, the gap in r²SCAN of a compound with moments on an open d shell can be several times too narrow.", "The ground state leaves out spin–orbit coupling, which is strong on Rh, and can change or remove the moments, and with them the order and any gap."]}, "run_times": {"this_property": ["r²SCAN single point (18 atoms, 75 k-points, spin-polarised): 8 s on 16 vCPUs (Intel Xeon).", "NumPy and SciPy, dipolar sum over the spin density: 5 s on 16 vCPUs (Intel Xeon).", "r²SCAN single point with force-theorem magnetic anisotropy, continued from the converged state (18 atoms, 75 k-points, 600-point k-mesh for the non-self-consistent bands, spin-polarised): 66 s on 16 vCPUs (Intel Xeon).", "r²SCAN+SOC single point, 2 runs (18 atoms, 600 k-points, non-collinear): 71 s to 2.9 min each on 16 vCPUs (Intel Xeon).", "Together these used 86 vCPU-minutes."]}}